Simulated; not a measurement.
{"formula": "MoCrMn", "space_group": "Imma", "property": "orbital make-up of the electronic states", "method": {"name": "r²SCAN, with Löwdin's projections of the states", "program": "our DFT code", "known_error": "In our tests on 61 crystals, our DFT code and VASP agreed within 0.05 eV on a centre and 1 point on a share nine times in ten, but another choice of orbitals often changes a share by 10 to 60% of itself, and typically moves a centre by 0.1 eV, or by 0.3 for an early metal's d and 0.7 for a metal's p."}, "notes": ["Our DFT code projects the states on free atoms' orbitals, made orthogonal by Löwdin's method, and our own script averages over energy, so counts and shares are approximate.", "A shell's centre is the mean energy of the middle 80% of its filled states, over all its element's atoms, and its marks are the means around their 10% and 90% points. Its count includes its share of the bonds, so a formally empty shell has one too.", "Energies are from the Fermi level, and states are counted down to −12 eV, or −17 for Mo 4d and Cr 3d. A shell may have gaps between its marks, so its centre is a mean and needn't be a level. Weight in a distant band can pull a mark far out, and the centre too.", "Densities of states are of both spins, and are converged to about 5%, except beside narrow peaks and in dips. Those at the Fermi level are averaged over about 0.1 eV, so beside a steep edge they take in its tail.", "The rest of the states lies in shells that aren't named, such as most elements' outer s, or in no orbital, as between the atoms. Most metals' empty p shells aren't projected on, so their neighbours' counts and shares take in part of that weight.", "The remaining notes are on the crystal's structure and ground state.", "r²SCAN puts the magnetic metals Cr, Fe and Co too low in energy beside many of their compounds, so one that has been made can seem unstable, most of all where that element is among its competing phases.", "r²SCAN can give a metal moments that are too large, or that the real one lacks, and can choose the wrong order."], "caution": "The crystal's structure or ground state is in some doubt; see the notes after the results.", "values": {"filled_shells": {"Mo 4d": {"electrons_per_atom": 5.3, "centre_eV": -2.44, "lower_mark_eV": -4.5, "upper_mark_eV": -0.5}, "Cr 3d": {"electrons_per_atom": 5.2, "centre_eV": -2.33, "lower_mark_eV": -4.3, "upper_mark_eV": -0.6}, "Mn 3d": {"electrons_per_atom": 5.8, "centre_eV": -2.56, "lower_mark_eV": -4.3, "upper_mark_eV": -0.7}}, "states_at_the_fermi_level_per_eV_per_atom": 1.04, "mean_states_per_eV_per_atom_in_ranges_from_the_fermi_level": {"−1.5 to 0 eV": 1.0, "−0.3 to 0 eV": 1.08, "0 to 0.3 eV": 1.04, "0 to 1.5 eV": 1.09}, "shares_at_the_fermi_level_percent": {"Mo 4d": 33, "Cr 3d": 33, "Mn 3d": 28, "the rest": 6}, "states_at_the_fermi_level_per_eV_per_atom_of_its_element": {"Mo 4d": 1.03, "Cr 3d": 1.03, "Mn 3d": 0.86}}, "structure": {"cell": {"a": 4.721, "b": 4.929, "c": 6.713}, "sites": [["Mo", "4e", 0, 0.25, 0.626], ["Cr", "4c", 0.25, 0.25, 0.25], ["Mn", "4a", 0, 0, 0]], "relaxed_in": "r²SCAN", "starting_structure": "a calculated one from the Alexandria database"}, "ground_state": {"method": "r²SCAN", "program": "our DFT code", "energy_above_hull_meV_per_atom": 226, "magnetic_order": "ferrimagnetic", "kind_of_order_is_decided_in_this_method": false}, "notes_on_the_results": {"notes": ["Within 1.5 eV of the Fermi level the density of states, per eV and atom and averaged over about 0.1 eV, is highest (1.33) at the upper end of that range. Within 1.5 eV of the Fermi level it is lowest (0.83) at −0.45 eV.", "The remaining notes are on the crystal's structure and ground state.", "The magnetic order is undecided, since the lowest states are too close to rank with confidence."]}, "run_times": {"this_property": ["Our DFT code, r²SCAN single point with density of states (6 atoms, 9×9×9 k-mesh, 17×17×17 k-mesh for the density of states, spin-polarised): 61 s on 16 vCPUs (Intel Xeon)."]}}